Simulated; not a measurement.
{"formula": "TlTiO(PO4)", "space_group": "Pnna", "property": "relaxed structure and formation energy", "method": {"name": "r²SCAN", "program": "our DFT code", "known_error": "On oxides and halides in our tests, it missed measured formation enthalpies by 0.07 eV per atom and volumes by 1% on average. Its competing phases and elements may have used any of our builds. Put on one zero, their energies agreed within 0.13 meV per atom in nine of ten, but about one magnetic run in fifty ended in another state."}, "notes": ["A learned potential took the relaxation's first steps, and DFT finished it. No distortion of lower symmetry was looked for, except any that an order of spins or orbitals brings, so the crystal may be unstable against one.", "The values with spin–orbit coupling rest on a further run, with no atom moved. All the others leave it out. In our tests on six compounds, our DFT code and VASP differed by 0.01 eV per atom on average in the coupling's effect on the formation energy.", "The hull is built from a list of measured and predicted phases of these elements, in the same method. Most of those were relaxed by a learned potential and then loosely by DFT, which in a few left the potential's cell as it was.", "In our tests the cohesive energies of 22 transition metals missed by 0.4 eV per atom on average, and a compound carries its elements' errors in proportion.", "Without spin–orbit coupling, which lowers free atoms of Tl, Pb, Bi and Po, the cohesive energy is too high.", "A label such as Ti1 counts that element's sites, in the structure's order.", "The gap in r²SCAN is typically 20 to 30% too narrow, by our tests."], "values": {"formation_energy_eV_per_atom": -2.563, "energy_above_hull_meV_per_atom": 0, "cohesive_energy_eV_per_atom": 5.61, "band_gap_eV": 2.68, "gap_is_direct": true, "least_direct_gap_eV": 2.68, "density_g_per_cm3": 5.45, "volume_Å3_per_atom": 13.85, "magnetic_order": "none", "formation_energy_with_spin_orbit_eV_per_atom": -2.54, "band_gap_with_spin_orbit_eV": 2.67, "least_direct_gap_with_spin_orbit_eV": 2.67, "dimensions_of_bonding": 3, "is_polar": false, "nearest_neighbours_Å": {"P–O": 1.53, "Ti–O": 1.81, "Tl–O": 2.64}, "neighbours": {"Tl": "5 O at 2.64 to 2.96 Å [3 more O at 3.39 to 3.47 Å]", "Ti1": "6 O (2 at 1.89, 2 at 1.97 and 2 at 2.02 Å) [TiO₆ octahedron]", "Ti2": "6 O (2 at 1.81, 2 at 2.05 and 2 at 2.07 Å, the nearest two 98° apart) [TiO₆ octahedron, uneven bonds, angles 85 to 98°]", "P1 and P2": "4 O at 1.53 to 1.55 Å", "O1, O3 and O4": "1 P at 1.53 to 1.55 Å, 1 Ti at 1.97 to 2.05 Å (P–O–Ti 132 to 135°) and 1 Tl at 2.86 to 2.96 Å", "O2": "2 Ti at 1.81 and 1.89 Å (138° apart) and 1 Tl at 2.77 Å", "O5": "1 P at 1.54 Å, 1 Ti at 2.07 Å (P–O–Ti 133°) and 1 Tl at 2.64 Å"}, "shortest_distances_of_other_pairs_Å": {"Ti–Ti": 3.46, "Tl–Tl": 3.47, "Tl–Ti": 3.78}, "lowest_mixture_of_other_formulas": [{"formula": "Tl3Ti3O(PO4)3(P2O7)", "space_group": "Pca2_1", "share_of_atoms": 0.646, "formation_energy_eV_per_atom": -2.535, "structure_is_from": "the Materials Project"}, {"formula": "TiO2", "space_group": "I4_1/amd", "share_of_atoms": 0.188, "formation_energy_eV_per_atom": -3.326, "structure_is_from": "the Materials Project"}, {"formula": "Tl3PO4", "space_group": "P6_3", "share_of_atoms": 0.167, "formation_energy_eV_per_atom": -1.68, "structure_is_from": "the Materials Project"}], "energy_above_that_mixture_meV_per_atom": -22}, "measured": ["Measured on TlTiOPO4 (Pna21): density 5.41 g/cm³ (single crystal).", "Measured on TiTlPO5 (Pna21): volume 13.72 Å³/atom (293 K, diffraction)."], "structure": {"cell": {"a": 12.954, "b": 10.52, "c": 6.503}, "sites": [["Tl", "8e", 0.1449, 0.1437, 0.4535], ["Ti", "4a", 0, 0, 0], ["Ti", "4d", 0.8806, 0.25, 0.25], ["P", "4c", 0.25, 0, 0.9172], ["P", "4d", 0.4311, 0.25, 0.25], ["O", "8e", 0.0034, 0.1357, 0.7914], ["O", "8e", 0.0275, 0.6231, 0.7041], ["O", "8e", 0.1352, 0.7213, 0.0599], ["O", "8e", 0.1531, 0.0183, 0.0525], ["O", "8e", 0.2371, 0.6187, 0.7185]], "relaxed_in": "r²SCAN", "before_relaxation": {"source": "a calculated one from the Materials Project", "space_group": "Pnna", "cell": {"a": 13.108, "b": 10.646, "c": 6.578}, "sites": [["Tl", "8e", 0.1436, 0.1347, 0.4527], ["Ti", "4a", 0, 0, 0], ["Ti", "4d", 0.8806, 0.25, 0.25], ["P", "4c", 0.25, 0, 0.9152], ["P", "4d", 0.4304, 0.25, 0.25], ["O", "8e", 0.002, 0.1355, 0.7914], ["O", "8e", 0.0278, 0.6233, 0.7031], ["O", "8e", 0.1354, 0.7212, 0.0601], ["O", "8e", 0.1533, 0.0197, 0.0496], ["O", "8e", 0.2359, 0.618, 0.7204]]}}, "notes_on_the_results": {"notes": ["Through its 5 O, Tl shares edges with 2 Ti, and corners with 2 Ti and 4 P. Through its 6 O, each Ti shares edges with 2 Tl, and corners with 2 Tl, 2 Ti (Ti–O–Ti 138°) and 4 P. Through its 4 O, each P shares corners with 4 Tl and 4 Ti.", "The formation energy is relative to hcp Tl, ω-Ti (lower in r²SCAN than its usual form), black P (measured enthalpies usually start from red P or else from white P, which lies higher) and O₂ molecules.", "The TiO₂ in the mixture lies 14 meV per atom below its usual form, which is in space group P4_2/mnm (COD 9001681).", "Another structure of this formula, a measured one (COD 4030820) in space group Pna2_1, lies 3 meV per atom below the crystal, which counts as a tie, and has nearly the same volume.", "The relaxed crystal is itself among the listed phases, one from the Materials Project, and the Materials Project or the COD lists a sample in its space group.", "No moments survive from a start with parallel spins.", "The band gap is direct, at Γ."]}, "run_times": {"relaxation_and_ground_state": ["The learned potential PET-MAD, first guess at the structure, which DFT may not use (64 atoms): 15 s on 4 vCPUs (AMD EPYC).", "Our DFT code, r²SCAN single point (64 atoms, 12 k-points, spin-polarised): 20 s on 16 vCPUs (Intel Xeon).", "Our DFT code, r²SCAN single point (64 atoms, 12 k-points): 54 s on 4 vCPUs (Intel Xeon).", "Our DFT code, r²SCAN relaxation, 2 runs (64 atoms): 32 s (12 k-points, 7 steps) and 37 s (54 k-points, 2 steps) on 16 vCPUs (Intel Xeon).", "Our DFT code, r²SCAN single point with band energies, 2 runs (64 atoms, 12 k-points): 30 s (bands at 14 k-points) and 46 s (bands at 39 k-points) on 16 vCPUs (Intel Xeon).", "Our DFT code, r²SCAN+SOC single point with band energies (64 atoms, 12 k-points, bands at 9 k-points): 1.7 min on 16 vCPUs (Intel Xeon).", "Together these used 76 vCPU-minutes."]}}